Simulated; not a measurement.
{"formula": "FePt5As", "space_group": "P4/mmm", "property": "Bader charges", "method": {"name": "r²SCAN, with Bader's analysis of the density", "program": "our DFT code", "known_error": "In our tests on over 100 crystals, our DFT code's and VASP's mean charges of an element differed by 0.01 e in the median, and by about 0.3 e at most, in perchlorates, where our DFT code's match a calculation with all the electrons."}, "notes": ["Sites are numbered by element in the order of the structure's list, and are given only where an element's atoms differ by 0.05 e or more.", "A Bader charge is not an oxidation state: in a salt it's usually smaller, and in an alloy it also counts how the atoms share the space.", "Our own script averages the atoms' charges, and gives any maximum of the density on a bond between two like atoms of a non-metal or metalloid to those atoms.", "Electrons between the atoms, as in an electride, count as an atom's unless the density has a maximum there.", "The values leave out spin–orbit coupling.", "The remaining notes are on the crystal's structure and ground state.", "r²SCAN puts the magnetic metals Cr, Fe and Co too low in energy beside many of their compounds, so one that has been made can seem unstable, most of all where that element is among its competing phases.", "r²SCAN can give a metal moments that are too large, or that the real one lacks, and can choose the wrong order."], "values": {"mean_charges_e": {"Fe": 1.11, "Pt": -0.3, "As": 0.4}, "charges_of_unlike_sites_e": {"Pt1": -0.35, "Pt2": -0.29}, "mean_basin_volumes_Å3": {"Fe": 9.6, "Pt": 17.4, "As": 13.0}}, "structure": {"cell": {"a": 3.933, "c": 7.073}, "sites": [["Fe", "1a", 0, 0, 0], ["Pt", "1c", 0.5, 0.5, 0], ["Pt", "4i", 0, 0.5, 0.2728], ["As", "1d", 0.5, 0.5, 0.5]], "relaxed_in": "r²SCAN", "starting_structure": "a calculated one, made by putting other elements into a structure from the Materials Project or the Crystallography Open Database and relaxing it with the learned potential PET-OMat"}, "ground_state": {"method": "r²SCAN", "program": "our DFT code", "energy_above_hull_meV_per_atom": 18, "magnetic_order": "antiferromagnetic"}, "run_times": {"this_property": ["Our DFT code, r²SCAN single point with Bader charges (14 atoms, 400 k-points, spin-polarised): 41 s on 16 vCPUs (AMD EPYC)."]}}